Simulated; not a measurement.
{"formula": "MgHgS2", "space_group": "Cm", "property": "lattice thermal conductivity", "of": {"temperature_K": 300}, "method": {"name": "the phonons' Boltzmann equation with three-phonon, four-phonon and isotope scattering, and wave-like tunnelling between branches, on forces from r²SCAN", "program": "The DFT code, phono3py 4.13 and FourPhonon 1.3, with our own scripts for the force constants", "known_error": "In our test of r²SCAN near 300 K on 44 crystals that are bonded in three dimensions, it lay typically 13% above single crystals' measured values and 50% above polycrystals', and one in ten was off by a factor of 2."}, "notes": ["Mg and Hg are ordered here on sites with like surroundings, over which a real sample may mix them at random. The conductivity is the ordered model's. Scattering by disorder is left out, so the disordered alloy's may be several times lower, above all where it mixes unlike masses.", "The conductivity is a mean over directions, for the perfect lattice as it is at 0 K, whether or not that survives to this temperature.", "The force constants were fitted to the forces in 178 randomly displaced supercells, with Born charges found by perturbation theory with r²SCAN.", "The strongest bonds set the cubic forces' share, which says little of a loosely held atom.", "The carriers' medians are weighted by the heat that each mode carries, and that of the free path needn't be the product of the other two. These medians follow whichever modes still carry the heat, so more scattering can raise them.", "The carriers' speed along a direction is only its part that way, and the figures that name no direction are of the mean.", "Branches are counted from the lowest at each wavevector.", "The phonons' mesh has 1,350 wavevectors, and a listed mode's share of the heat is that of all its equivalent wavevectors together. The modes nearest Γ also stand for the longer waves that the mesh misses, so their shares, and those of the lowest frequencies, depend on the mesh. The four-phonon rates are sampled at random, so the lifetime and share of a mode that is scattered mostly that way can be far off.", "Tunnelling between branches is in the conductivity, and is left out of the shares of the heat and of the medians.", "An element's sites are numbered in the order in which the structure lists them.", "Wavevectors q are in the reciprocal axes of the conventional cell.", "The values leave out spin–orbit coupling.", "The remaining notes are on the crystal's structure and ground state.", "The gap in r²SCAN is typically 20 to 30% too narrow, by our tests."], "structure": {"cell": {"a": 15.081, "b": 4.116, "c": 7.058, "beta": 117.5}, "sites": [["Mg", "2a", 0, 0, 0], ["Mg", "2a", 0.255, 0, 0.5928], ["Hg", "2a", 0.5037, 0, 0.4975], ["Hg", "2a", 0.748, 0, 0.0805], ["S", "2a", 0.0712, 0, 0.3911], ["S", "2a", 0.313, 0, 0.3206], ["S", "2a", 0.5568, 0, 0.9], ["S", "2a", 0.8156, 0, 0.8062]], "relaxed_in": "r²SCAN", "starting_structure": "a calculated one from the Alexandria database"}, "values": {"conductivity_W_per_m_K": 1.8, "conductivity_by_axis_W_per_m_K": {"a": 1.2, "b": 2.8, "c": 1.0}, "principal_conductivities_W_per_m_K": [0.81, 1.9, 2.8], "isotopically_pure_conductivity_W_per_m_K": 1.9, "conductivity_in_100_nm_grains_W_per_m_K": 1.5, "conductivity_by_axis_within_one_100_nm_grain_W_per_m_K": {"a": 0.93, "b": 2.4, "c": 0.83}, "frequency_below_which_heat_is_carried_in_100_nm_grains_cm-1": {"50%": 98, "90%": 161}, "percent_of_heat_by_the_lowest_three_branches_in_100_nm_grains": 20, "lattice_thermal_diffusivity_mm2_per_s": 1.2, "isochoric_heat_capacity_MJ_per_m3_K": 1.55, "heat_carriers": {"median_free_path_nm": 9.7, "median_speed_km_per_s": 2.0, "median_lifetime_ps": 3.5, "percent_of_heat_capacity_that_carries_half_the_heat": 3.0}, "heat_carriers_along_the_best_direction": {"median_speed_km_per_s": 2.1, "median_lifetime_ps": 3.3, "percent_of_heat_capacity_that_carries_half_the_heat": 1.9}, "heat_carriers_along_the_worst_direction": {"median_speed_km_per_s": 0.91, "median_lifetime_ps": 9.3, "percent_of_heat_capacity_that_carries_half_the_heat": 0.47}, "frequency_below_which_heat_is_carried_cm-1": {"50%": 91, "90%": 148}, "percent_of_heat_by_frequency_cm-1": {"0 to 25": 25, "25 to 50": 13, "50 to 75": 5, "75 to 100": 16, "100 to 125": 23, "125 to 150": 10, "150 to 175": 3, "175 to 200": 1, "200 to 225": 1, "over 225": 5}, "percent_of_heat_by_branch": {"1": 11, "2": 16, "3": 3, "4": 3, "5": 6, "6": 1, "7 to 24": 60}, "modes_that_carry_the_most_heat": [{"branch": 2, "at": "q = (0, 1/15, 0)", "equivalent_wavevectors": 2, "frequency_cm-1": 10, "speed_km_per_s": 1.8, "lifetime_ps": 150, "percent_of_heat": 1.9}, {"branch": 2, "at": "q = (0, 0, 1/9)", "equivalent_wavevectors": 2, "frequency_cm-1": 10, "speed_km_per_s": 2.0, "lifetime_ps": 120, "percent_of_heat": 1.7}, {"branch": 2, "at": "q = (1/5, 0, 0)", "equivalent_wavevectors": 2, "frequency_cm-1": 8, "speed_km_per_s": 1.6, "lifetime_ps": 210, "percent_of_heat": 1.6}, {"branch": 1, "at": "q = (0, 1/15, 0)", "equivalent_wavevectors": 2, "frequency_cm-1": 9, "speed_km_per_s": 1.6, "lifetime_ps": 150, "percent_of_heat": 1.4}, {"branch": 1, "at": "q = (1/5, 1/15, 0)", "equivalent_wavevectors": 4, "frequency_cm-1": 12, "speed_km_per_s": 1.7, "lifetime_ps": 74, "percent_of_heat": 1.3}, {"branch": 2, "at": "q = (1/5, 0, −1/9)", "equivalent_wavevectors": 2, "frequency_cm-1": 10, "speed_km_per_s": 1.6, "lifetime_ps": 140, "percent_of_heat": 1.2}, {"branch": 2, "at": "q = (1/5, 1/15, 0)", "equivalent_wavevectors": 4, "frequency_cm-1": 14, "speed_km_per_s": 2.2, "lifetime_ps": 40, "percent_of_heat": 1.2}, {"branch": 2, "at": "q = (0, 1/15, 1/9)", "equivalent_wavevectors": 4, "frequency_cm-1": 14, "speed_km_per_s": 1.6, "lifetime_ps": 76, "percent_of_heat": 1.1}], "heat_capacity_weighted_anharmonic_linewidth_percent_of_frequency": 3.7, "cubic_forces_at_classical_thermal_displacements_percent_of_harmonic": 26, "four_phonon_percent_of_heat_carrying_phonons_scattering": 26, "tunnelling_percent_of_conductivity": 8}, "ground_state": {"method": "r²SCAN", "program": "dft", "energy_above_hull_meV_per_atom": 36, "magnetic_order": "none"}, "notes_on_the_results": {"notes": ["The direction of the lowest principal value lies 27° from c.", "The conductivity would be 48% higher without four-phonon scattering, and 2% lower in the relaxation-time approximation.", "Our own correction for the longest sound waves, which phono3py's mesh samples poorly, gives 7% of the conductivity.", "The grains' walls are taken to scatter every phonon. The conductivity in grains includes 0.15 W/(m K) of tunnelling, which was calculated again with the walls' scattering added to the modes' widths. The values by axis within one grain include tunnelling.", "Tunnelling isn't calculated again for the mean values without four-phonon scattering and with one isotope of each element, but is held at 0.15 W/(m K).", "By the fitted force constants, the lowest optical mode at Γ is 24 cm⁻¹, moving the atoms mostly along b, with 93% of its kinetic energy on Hg (47% on Hg2 and 46% on Hg1); and the lowest mode of the waves that double the cell, at the zone-boundary point q = (1, 0, 0), is 22 cm⁻¹, moving the atoms mostly along b, with 91% of its kinetic energy on Hg (89% on Hg2). Under 40 cm⁻¹ the fit can be off by tens of cm⁻¹, and can hide a weak instability. A mode can be low because its atoms are heavy, so these shares needn't show which atom is held most loosely.", "A separate calculation of its harmonic spectrum, by frozen waves, found no imaginary mode at its own wavevectors."]}, "run_times": {"this_property": ["Drawing of randomly displaced supercells: 2 s on 4 vCPUs (Intel Xeon).", "r²SCAN single point, 118 runs: from 7 s (32 atoms, 12 k-points) to 24 s (40 atoms, 24 k-points) on 16 vCPUs (AMD EPYC), summing to 22 min.", "r²SCAN single point, 64 runs: from 14 s (24 atoms, 12 k-points) to 27 s (40 atoms, 6 k-points) on 4 vCPUs (AMD EPYC), summing to 19 min.", "r²SCAN DFPT permittivity and Born charges with their ground state (8 atoms, 135 k-points, further k-points of its own for the field's response): 49 s on 16 vCPUs (AMD EPYC).", "phono3py and FourPhonon, phonon Boltzmann transport with three-phonon scattering and randomly sampled four-phonon processes, after a fit of force constants to given forces (8 atoms, 1,350 three-phonon q-points): 8.3 min on 16 vCPUs (AMD EPYC).", "Together these used 9.6 vCPU-hours."]}}